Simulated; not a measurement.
{"property": "formation energy and charge levels of a defect in a 2D semiconductor or insulator", "host": "monolayer HfS₂ (1T)", "formula": "HfS2", "defect": "S on a site of Hf", "symbol": "S_Hf", "series": ["Atoms on a site of Hf, in monolayer HfS₂, with what is put in changing", "Monolayers with S on the site of a cation, with the host changing"], "method": "Plane-wave PAW DFT in our DFT code, on a free-standing monolayer that repeats only in its plane, with no symmetry and no vibrations. r²SCAN+rVV10 made 95 rough relaxations in a cell of 36 sites at one k-point, from different sites, remade bonds, random moves and net spins, and from the lowest neutral shapes among 120 relaxations in the learned potential PET-MAD and in another. r²SCAN+rVV10 relaxed the lowest few at each charge in the main cell of 108 sites at Γ, and HSE06, which has no dispersion here, relaxed the lowest few of those, and each charge's shape at the next. r²SCAN+rVV10 also tried HSE06's lowest. rev-vdW-DF2 relaxed only r²SCAN+rVV10's lowest, or failing that HSE06's. Each of these three functionals has its own lattice, which is held. Forces were brought under 0.025 eV/Å. The charges from −2 to +2 were tried. The screened hybrid is a single point on HSE06's structure. It is r²SCAN with a share of exact exchange that follows the sheet's calculated screening, from 10% at short range to 100% at long range. Spin–orbit coupling is only in the values that name it, which are single points with any moment along the normal. Each listed charge's lowest state in the main cell was tested by our DFT code's search for lower electronic states. A charged cell is corrected to a lone defect by our own form of the dielectric-slab correction (after Komsa and others, Phys. Rev. X 4, 031044), with r²SCAN+rVV10's static polarisabilities and the far atoms' potentials. The large cell has 192 sites.", "lab_check_and_known_error": "This kind missed its lab check for levels, sites and ionisation energies, and passed it for the type of doping. The levels were measured by tunnelling in Mo and W dichalcogenides on substrates, while these sheets are free, and are themselves uncertain by 0.1 to 0.35 eV. With spin–orbit shifts added, HSE06's one-electron levels missed 21 measured depths by 0.30 eV on average (14% of the gap, against a mark of 10%), mostly by being shallower, and ordered 87% of clearly different pairs rightly. Its charge transition levels missed 12 by 0.29 eV (15%), the screened hybrid's by 0.27 (14%), and both ordered only 55% rightly. HSE06 had the measured type of doping in 24 of 26 cases, and the site, shape or spin in 10 of 14, some of them measured on thicker crystals, and two hosts' ionisation energies missed by 3% on average. Before doubtful measurements were set aside those were 25 of 29, 10 of 15 and, for three hosts, 6%. No formation energy was checked against a measurement. In r²SCAN+rVV10, and mostly in Mo and W dichalcogenides, a cell about twice as large moved formation energies and levels by 0.02 eV on average (under 1% of the mean energy or gap), though a shallow carrier's can move by 0.2. In that functional VASP repeated 49 formation energies to 0.02 eV on average (0.7% of their mean size), and 99 levels to under 0.01 eV (0.3% of the gap). In 59 cases from across this kind, a search with three times the starts found an HSE06 state that was over 0.1 eV lower (4% of a typical gap) at 10 of 195 charges, by up to 0.85 eV, though at none in a Mo or W dichalcogenide.", "definitions": "A defect counts as named while its guests stay near their sites and no other atom leaves its own by most of a bond. Other defects of the same atoms, such as swaps, weren't searched in full. Charge transition levels are thermodynamic, between the lowest shapes and spins found at each charge, and include the weakly screened energy of charging a sheet in vacuum. Of the band gaps, only the screened hybrid's and G₀W₀'s have that energy too, so a level just beyond another method's edge (a negative depth) can be inside a free sheet's gap. The screened hybrid's depths can be a few tenths of an eV too large, as its gap is mostly wider than G₀W₀'s and lacks spin–orbit coupling. A substrate or a dielectric would narrow the gap, and make donors and acceptors shallower. A carrier spreads over the cell if its mean weight on the outer half of the atoms is over 60% of that on all. A charge that is only such a carrier isn't counted, and a method that doesn't hold a charge has no value for its levels. A defect that is positive at mid-gap acts as a donor, and one that is negative as an acceptor, while a neutral one may still be a deep trap. There two charges are given where a level lies within 0.1 eV, and a neutral defect's spread carrier counts as given up. The screening length is 2π times the in-plane polarisability. One-electron levels are Kohn–Sham eigenvalues above that method's valence band, aligned by the far atoms with no charge correction. They're among the ten bands on either side of the last filled one, less those that spread over the cell. Without spin or spin–orbit coupling each holds two electrons. HSE06's solid reservoirs have r²SCAN+rVV10's cells, which are scaled to its own minimum unless they hold layers, chains or molecules. In a limit that is rich in one of the host's elements, the monolayer sets the other's, and no further compound is considered. A method in which the monolayer is unstable against its elements has no such limits. Heights count from the bent sheet, and nearest atoms are in Å from the defect's middle, with z along the normal. Moments are Hirshfeld's. A small v is a vacancy.", "notes": ["In HSE06 the level to the charge +1 lies well inside the valence band, and isn't listed.", "In the screened hybrid the charge -1 is stable over less than 0.15 eV, which is within the method's error."], "host_values": {"lattice_constants_Å": {"HSE06": [3.649], "r²SCAN+rVV10": [3.633], "rev-vdW-DF2": [3.629]}, "bonds_in_HSE06_Å": {"Hf–S": [2.55]}, "band_gap_eV": {"HSE06": 2.18, "screened hybrid": 3.05, "r²SCAN+rVV10": 1.63, "rev-vdW-DF2": 1.22, "r²SCAN+rVV10 with spin–orbit coupling": 1.56, "G₀W₀ from r²SCAN, on HSE06's structure": 3.04}, "valence_band_from_the_vacuum_eV": {"HSE06": -7.06, "screened hybrid": -7.5, "r²SCAN+rVV10": -6.71, "rev-vdW-DF2": -6.52, "r²SCAN+rVV10 with spin–orbit coupling": -6.64}, "static_screening_length_in_r²SCAN+rVV10_Å": 101.8, "carriers_trapped_by_the_perfect_sheet": {"about": "In the same cells and methods, the sheet with no defect was searched for a pair of holes or of electrons that traps itself, from joined atoms and broken bonds, and in HSE06 for a single carrier, from a few distortions. A positive depth means that they are lower trapped than in the band, and a negative one that the state is metastable. No barrier to trapping was calculated, and none of this was checked against a measurement.", "states": [{"carriers": "two holes", "structure_in_HSE06": "Of the host's atoms, these have drawn together: S–S from 3.65 to 2.09 Å. Of the host's atoms, these have drawn apart: Hf–S from 2.55 to 3.66 Å (×2). The sheet bends by 0.2 Å across the cell.", "transition": "(+2/0)", "above_the_valence_band_eV": {"HSE06": -0.27, "screened hybrid": 0.06, "r²SCAN+rVV10": -0.7}}]}, "formation_energy_eV_per_formula_unit": {"HSE06": -5.32, "r²SCAN+rVV10": -5.21, "rev-vdW-DF2": -4.72}}, "formation_energy_when_neutral_eV": {"from α-S and hcp Hf": {"HSE06": 7.19, "r²SCAN+rVV10": 7.08, "rev-vdW-DF2": 6.29, "r²SCAN+rVV10 in the large cell": 7.11}, "Hf-rich": {"HSE06": 9.84, "r²SCAN+rVV10": 9.69, "rev-vdW-DF2": 8.64}, "S-rich": {"HSE06": 1.87, "r²SCAN+rVV10": 1.87, "rev-vdW-DF2": 1.57}}, "charge_with_the_Fermi_level_at_mid_gap": {"HSE06": "0", "screened hybrid": "0", "r²SCAN+rVV10": "0", "rev-vdW-DF2": "0"}, "charges_stable_within_the_gap": {"HSE06": [0, -2], "screened hybrid": [2, 0, -1, -2]}, "charge_transition_levels": [{"transition": "(+2/0)", "caution": "Some of these results are doubtful; see the notes after them.", "from_the_vacuum_eV": {"HSE06": -7.09, "screened hybrid": -7.19, "r²SCAN+rVV10": -7.21, "rev-vdW-DF2": -7.19, "r²SCAN+rVV10 with spin–orbit coupling": -7.21, "r²SCAN+rVV10 in the large cell": -7.23}, "above_the_valence_band_eV": {"HSE06": -0.04, "screened hybrid": 0.3, "r²SCAN+rVV10": -0.51, "rev-vdW-DF2": -0.67, "r²SCAN+rVV10 with spin–orbit coupling": -0.57, "r²SCAN+rVV10 in the large cell": -0.52}, "below_the_conduction_band_eV": {"HSE06": 2.22, "screened hybrid": 2.75, "r²SCAN+rVV10": 2.13, "rev-vdW-DF2": 1.9, "r²SCAN+rVV10 with spin–orbit coupling": 2.13, "r²SCAN+rVV10 in the large cell": 2.14}, "notes_on_the_results": {"caution": ["In the screened hybrid the two carriers come together (negative U), as no stable state was found at the charge +1."]}}, {"transition": "(0/-1)", "from_the_vacuum_eV": {"HSE06": -5.1, "screened hybrid": -5.23, "r²SCAN+rVV10": -5.18, "rev-vdW-DF2": -5.19, "r²SCAN+rVV10 with spin–orbit coupling": -5.18, "r²SCAN+rVV10 in the large cell": -5.18}, "above_the_valence_band_eV": {"HSE06": 1.95, "screened hybrid": 2.27, "r²SCAN+rVV10": 1.52, "rev-vdW-DF2": 1.33, "r²SCAN+rVV10 with spin–orbit coupling": 1.46, "r²SCAN+rVV10 in the large cell": 1.53}, "below_the_conduction_band_eV": {"HSE06": 0.23, "screened hybrid": 0.79, "r²SCAN+rVV10": 0.1, "rev-vdW-DF2": -0.1, "r²SCAN+rVV10 with spin–orbit coupling": 0.11, "r²SCAN+rVV10 in the large cell": 0.1}, "notes_on_the_results": {"caution": ["In HSE06 the charge -1 is never the lowest (negative U)."]}}, {"transition": "(-1/-2)", "from_the_vacuum_eV": {"HSE06": -5.16, "screened hybrid": -5.17, "r²SCAN+rVV10": -5.11, "rev-vdW-DF2": -5.19, "r²SCAN+rVV10 with spin–orbit coupling": -5.1, "r²SCAN+rVV10 in the large cell": -5.11}, "above_the_valence_band_eV": {"HSE06": 1.9, "screened hybrid": 2.33, "r²SCAN+rVV10": 1.6, "rev-vdW-DF2": 1.33, "r²SCAN+rVV10 with spin–orbit coupling": 1.54, "r²SCAN+rVV10 in the large cell": 1.6}, "below_the_conduction_band_eV": {"HSE06": 0.28, "screened hybrid": 0.73, "r²SCAN+rVV10": 0.03, "rev-vdW-DF2": -0.1, "r²SCAN+rVV10 with spin–orbit coupling": 0.02, "r²SCAN+rVV10 in the large cell": 0.03}, "notes_on_the_results": {"caution": ["In HSE06 the charge -1 is never the lowest (negative U)."]}}, {"transition": "(0/-2)", "from_the_vacuum_eV": {"HSE06": -5.13, "screened hybrid": -5.2, "r²SCAN+rVV10": -5.15, "rev-vdW-DF2": -5.19, "r²SCAN+rVV10 with spin–orbit coupling": -5.14, "r²SCAN+rVV10 in the large cell": -5.14}, "above_the_valence_band_eV": {"HSE06": 1.93, "screened hybrid": 2.3, "r²SCAN+rVV10": 1.56, "rev-vdW-DF2": 1.33, "r²SCAN+rVV10 with spin–orbit coupling": 1.5, "r²SCAN+rVV10 in the large cell": 1.57}, "below_the_conduction_band_eV": {"HSE06": 0.26, "screened hybrid": 0.76, "r²SCAN+rVV10": 0.06, "rev-vdW-DF2": -0.1, "r²SCAN+rVV10 with spin–orbit coupling": 0.07, "r²SCAN+rVV10 in the large cell": 0.06}}], "agreement_of_the_methods": "HSE06, r²SCAN+rVV10 and rev-vdW-DF2 agree on the sign of the formation energy from the elements, and span 0.90 eV, or 13% of the largest. HSE06, screened hybrid, r²SCAN+rVV10 and rev-vdW-DF2 agree on its charge at mid-gap. From the vacuum, the 4 functionals' (+2/0) levels span 0.12 eV, or 5% of HSE06's gap. From the vacuum, the 4 functionals' (0/-1) levels span 0.13 eV, or 6% of HSE06's gap. From the vacuum, the 4 functionals' (-1/-2) levels span 0.08 eV, or 4% of HSE06's gap. From the vacuum, the 4 functionals' (0/-2) levels span 0.07 eV, or 3% of HSE06's gap.", "states": [{"charge": 2, "method": "HSE06", "net_spin_μB": 0, "structure": "One S lies 0.32 Å along the normal and 0.80 Å sideways from a site of Hf, with 3 S at 2.06 and 2.09 (×2) Å and 2 Hf at 3.22 and 3.30 Å. From it, that site's other neighbours are 3 S at 2.78, 2.80 and 3.25 Å. Of the host's atoms, these have drawn together: S–S from 3.56 to 2.13 Å. The sheet bends by 0.3 Å across the cell.", "Bader_charges_e": ["S +0.23"], "one_electron_levels_in_the_gap_eV": {"HSE06": [], "r²SCAN+rVV10 with spin–orbit coupling": ["1.47 (×2): empty"]}, "charge_correction_eV": 1.92, "nearest_atoms": ["S 0.00 0.00 -0.28", "S 0.47 -1.66 -1.40", "S 2.11 1.75 -0.73", "S 0.94 2.34 0.95", "S -1.26 -0.59 1.29", "S -1.16 1.21 -1.52", "S 2.43 -0.65 1.77", "Hf -1.39 -2.89 0.01", "Hf -3.27 0.44 -0.13", "Hf 4.20 0.50 0.53", "Hf 2.48 -2.61 0.37", "Hf -1.14 3.75 -0.13", "S -3.09 -1.70 -1.47"]}, {"charge": 0, "method": "HSE06", "net_spin_μB": 0, "structure": "One S lies 0.46 Å along the normal from a site of Hf, with 3 S at 2.11 Å. From it, that site's other neighbours are 3 S at 3.00 Å. The sheet bends by 0.3 Å across the cell.", "Bader_charges_e": ["S +0.31"], "one_electron_levels_in_the_gap_eV": {"HSE06": [], "r²SCAN+rVV10 with spin–orbit coupling": []}, "nearest_atoms": ["S 0.00 0.00 -0.14", "S 1.63 0.94 -1.08", "S 0.00 -1.89 -1.08", "S -1.63 0.94 -1.08", "S 1.96 -1.13 1.83", "S -1.96 -1.13 1.83", "S 0.00 2.26 1.84", "Hf 1.91 -3.12 0.45", "Hf 3.66 -0.09 0.45", "Hf -1.75 3.21 0.45", "Hf 1.75 3.21 0.45", "Hf -1.91 -3.12 0.45", "Hf -3.66 -0.09 0.45"], "next_states_found": [{"higher_by_eV": {"HSE06": 0.99}, "net_spin_μB": 0, "structure": "One S lies 1.25 Å along the normal and 1.29 Å sideways from a site of Hf, with 2 S at 2.08 and 2.10 Å and 2 Hf at 2.64 and 3.26 Å. From it, that site's other neighbours are 4 S at 2.90, 3.18, 3.58 and 4.20 Å. Around a taken site of Hf, S–S has closed from 3.65 to 3.18 Å. Of the host's atoms, these have drawn together: S–S from 3.56 to 2.11 Å. The sheet bends by 0.7 Å across the cell."}]}, {"charge": -1, "method": "HSE06", "net_spin_μB": 1, "structure": "One S lies 0.53 Å along the normal and 0.23 Å sideways from a site of Hf, with 2 S at 2.08 Å. From it, that site's other neighbours are 4 S at 2.74, 3.02 (×2) and 3.14 Å. The sheet bends by 0.3 Å across the cell.", "largest_moments_μB": ["S 0.38", "S 0.27", "S 0.08", "S 0.05", "S 0.05"], "Bader_charges_e": ["S +0.22"], "one_electron_levels_in_the_gap_eV": {"HSE06": ["0.65: up, filled, 91% on S, 9% on Hf", "1.96: down, empty, 79% on S, 21% on Hf"], "r²SCAN+rVV10 with spin–orbit coupling": ["0.62: filled", "1.37: empty"]}, "charge_correction_eV": 0.47, "nearest_atoms": ["S 0.00 0.00 -0.32", "S 1.62 0.98 -1.18", "S -0.04 -1.89 -1.18", "S -2.18 1.26 -1.39", "S -0.25 2.33 1.60", "S -2.14 -0.94 1.59", "S 1.88 -1.08 1.95", "Hf 1.74 -3.02 0.50", "Hf 3.49 0.01 0.50", "Hf -2.00 3.22 0.13", "Hf -3.79 0.12 0.13", "Hf 1.52 3.27 0.28", "Hf -2.07 -2.95 0.28"], "next_states_found": [{"higher_by_eV": {"HSE06": 0.25}, "net_spin_μB": 1, "structure": "One S lies 0.42 Å sideways from a site of Hf, with 2 S at 2.10 Å and 1 Hf at 3.35 Å. From it, that site's other neighbours are 4 S at 2.90 Å. The sheet bends by 0.2 Å across the cell."}]}, {"charge": -2, "method": "HSE06", "net_spin_μB": 0, "structure": "One S lies 0.40 Å along the normal and 0.72 Å sideways from a site of Hf, with 2 S at 2.07 and 2.12 Å and 2 Hf at 2.79 and 3.35 Å. From it, that site's other neighbours are 4 S at 3.07, 3.24 (×2) and 3.29 Å. The sheet bends by 0.3 Å across the cell.", "Bader_charges_e": ["S -0.03"], "one_electron_levels_in_the_gap_eV": {"HSE06": ["0.44: filled, 89% on S, 11% on Hf"], "r²SCAN+rVV10 with spin–orbit coupling": ["0.40 (×2): filled"]}, "charge_correction_eV": 1.92, "nearest_atoms": ["S 0.00 0.00 -0.21", "S 1.24 1.16 -1.41", "S -0.40 -1.89 -1.08", "S -2.62 -0.85 1.59", "S -2.68 1.31 -1.46", "S -0.74 2.44 1.50", "Hf 2.71 0.06 0.45", "S 1.65 -1.27 2.28", "Hf 1.24 -2.99 0.67", "Hf -4.23 0.21 0.04", "Hf -2.52 -2.85 0.31", "Hf 1.01 3.37 0.19", "Hf -2.50 3.25 -0.03", "S 2.88 -1.99 -1.03"], "next_states_found": [{"higher_by_eV": {"HSE06": 0.03}, "net_spin_μB": 0, "structure": "One S lies 0.41 Å along the normal and 0.67 Å sideways from a site of Hf, with 2 S at 2.10 Å and 2 Hf at 3.07 and 3.10 Å. From it, that site's other neighbours are 4 S at 3.13 (×2), 3.22 and 3.35 Å. The sheet bends by 0.3 Å across the cell."}, {"higher_by_eV": {"HSE06": 0.15}, "net_spin_μB": 0, "structure": "One S lies 1.39 Å along the normal and 0.26 Å sideways from a site of Hf, with 2 S at 2.10 Å. From it, that site's other neighbours are 4 S at 2.91, 3.51 (×2) and 3.65 Å. The sheet bends by 0.2 Å across the cell."}]}], "lowest_neutral_shapes_of_the_search": [{"method": "r²SCAN+rVV10, roughly, in the small cell", "above_the_lowest_eV": 0.0, "net_spin_μB": 0, "structure": "One S lies 0.53 Å along the normal from a site of Hf, with 3 S at 2.13 Å. From it, that site's other neighbours are 3 S at 2.96 Å."}, {"method": "r²SCAN+rVV10, roughly, in the small cell", "above_the_lowest_eV": 0.83, "net_spin_μB": 0, "structure": "One S lies 2.03 Å along the normal from a site of Hf, with 3 S at 2.11 and 2.13 (×2) Å. From it, that site's other neighbours are 3 S at 4.06 (×2) and 4.12 Å."}, {"method": "r²SCAN+rVV10, roughly, in the small cell", "above_the_lowest_eV": 1.61, "net_spin_μB": 0, "structure": "One S lies 0.84 Å inwards and 0.66 Å sideways from a site of S, with 1 S at 2.14 Å and 2 Hf at 2.64 and 2.74 Å. One S lies 1.29 Å along the normal and 0.49 Å sideways from a site of Hf, with 3 S at 2.09, 2.12 and 2.14 Å. From it, that site's other neighbours are 3 S at 2.83, 3.73 and 3.85 Å. Those two sites are 2.54 Å apart. The sheet bends by 0.2 Å across the cell."}], "run_times": ["r²SCAN+rVV10 single point in our DFT code (36 atoms): 14 s on 4 vCPUs (AMD EPYC).", "r²SCAN+rVV10 rough relaxations of the search, up to eight in turn, in our DFT code, 19 runs (36 atoms): 26 to 1,128 s each on 4 vCPUs (AMD EPYC, Intel Xeon).", "relaxations with a learned potential, and not DFT (36 atoms): 6 s on one shared H100.", "relaxations with the learned potential PET-MAD, and not DFT (36 atoms): 66 s on 16 vCPUs (AMD EPYC).", "r²SCAN+rVV10 single point in our DFT code, 7 runs (108 atoms): 43 to 115 s each on 16 vCPUs (AMD EPYC, Intel Xeon).", "r²SCAN+rVV10 relaxation in our DFT code, 12 runs (108 atoms): 79 to 397 s each on 16 vCPUs (AMD EPYC, Intel Xeon).", "HSE06 single point in our DFT code (108 atoms): 17 s on one H200.", "HSE06 relaxation in our DFT code, 4 runs (108 atoms): 357 to 1,141 s each on 16 vCPUs (AMD EPYC, Intel Xeon).", "HSE06 relaxation in our DFT code, 8 runs (108 atoms): 11 to 29 s each on one H200.", "HSE06 relaxation in our DFT code, 2 runs (108 atoms): 17 to 33 s each on one H100.", "HSE06 search for a lower electronic state in our DFT code, 3 runs (108 atoms): 881 to 2,893 s each on 16 vCPUs (AMD EPYC, Intel Xeon).", "r²SCAN+rVV10 search for a lower electronic state in our DFT code, 5 runs (108 atoms): 202 to 629 s each on 16 vCPUs (AMD EPYC, Intel Xeon).", "screened hybrid single point in our DFT code (108 atoms): 38 s on one H200.", "screened hybrid single point with a search for a lower electronic state in our DFT code (108 atoms): 3,008 s on 16 vCPUs (Intel Xeon).", "rev-vdW-DF2 single point in our DFT code (108 atoms): 30 s on 16 vCPUs (AMD EPYC).", "rev-vdW-DF2 relaxation with a search for a lower electronic state in our DFT code, 5 runs (108 atoms): 104 to 294 s each on 16 vCPUs (AMD EPYC, Intel Xeon).", "r²SCAN+rVV10 spin–orbit single point in our DFT code (108 atoms): 22 s on one H100.", "r²SCAN+rVV10 spin–orbit single point with a search for a lower electronic state in our DFT code, 2 runs (108 atoms): 303 to 492 s each on 32 vCPUs (Intel Xeon).", "r²SCAN+rVV10 single point in our DFT code (192 atoms): 13 s on one H200.", "r²SCAN+rVV10 relaxation in our DFT code, 2 runs (192 atoms): 130 to 249 s each on 32 vCPUs (AMD EPYC).", "screened hybrid single point with a search for a lower electronic state in our DFT code, in which at least one calculation stopped for want of memory (108 atoms): 1,257 s on 16 vCPUs (AMD EPYC).", "screened hybrid single point with a search for a lower electronic state in our DFT code (108 atoms): 3,392 s on 60 vCPUs (Intel Xeon).", "HSE06 search for a lower electronic state in our DFT code, 3 runs (108 atoms): 33 to 48 s each on one H200.", "screened hybrid single point with a search for a lower electronic state in our DFT code, 3 runs (108 atoms): 42 to 90 s each on one H200.", "r²SCAN+rVV10 spin–orbit single point with a search for a lower electronic state in our DFT code, 2 runs (108 atoms): 18 to 29 s each on one H200.", "r²SCAN+rVV10 relaxation in our DFT code, 3 runs (192 atoms): 14 to 26 s each on one H200.", "r²SCAN+rVV10 spin–orbit single point with a search for a lower electronic state in our DFT code (108 atoms): 19 s on one H100."]}